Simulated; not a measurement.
{"formula": "Li2WO3(TeO3)", "space_group": "P2_1/c", "property": "effective masses", "method": {"name": "r²SCAN without spin–orbit coupling or phonons, as the bare bands' conductivity masses, averaged over each edge's carriers at 300 K", "program": "The DFT code and BoltzTraP2 26.3.1"}, "notes": ["A carrier's mass is the harmonic mean over directions.", "The distance to the next band is the least at one k-point, among the states within 0.1 eV of the edge.", "Spin–orbit coupling on its heavy atoms can change the masses markedly.", "Coordinates of k are in the reciprocal axes of the conventional cell.", "The remaining notes are on the crystal's structure and ground state.", "In a wide-gap oxide of Ti, V, Nb, Ta, Mo or W, the gap in r²SCAN is typically 0 to 15% below the measured edge of absorption, by our tests.", "With spin–orbit coupling a gap in r²SCAN is usually too narrow, so it needn't be nearer the real one than the gap without."], "caution": "Some of these results are doubtful; see the notes after them.", "structure": {"cell": {"a": 5.39, "b": 12.977, "c": 8.507, "beta": 124.83}, "sites": [["Li", "4e", 0.0423, 0.0674, 0.2391], ["Li", "4e", 0.262, 0.1449, 0.0192], ["W", "4e", 0.4756, 0.0926, 0.7567], ["Te", "4e", 0.1805, 0.7041, 0.932], ["O", "4e", 0.1582, 0.0564, 0.7629], ["O", "4e", 0.1928, 0.6924, 0.7092], ["O", "4e", 0.2214, 0.2486, 0.6917], ["O", "4e", 0.3058, 0.0211, 0.1622], ["O", "4e", 0.314, 0.0928, 0.5087], ["O", "4e", 0.3299, 0.6569, 0.4678]], "relaxed_in": "r²SCAN", "starting_structure": "a measured one from the Crystallography Open Database"}, "values": {"electron_mass_mₑ": 3.7, "electron_masses_by_direction_mₑ": {"at 3° from a": 1.5, "at 3° from the normal to the ab plane": 9.4, "along b": 24}, "electron_density_of_states_mass_mₑ": 7.2, "effective_density_of_conduction_states_at_300_K_per_cm3": 4.9e+20, "conduction_bottom_at": "near k = (0.02, 0.06, −0.41)", "distance_to_the_next_conduction_band_eV": 0.0, "hole_mass_mₑ": 1.9, "hole_masses_by_direction_mₑ": {"at 6° from the normal to the bc plane": 1.1, "at 6° from c": 1.9, "along b": 4.5}, "hole_density_of_states_mass_mₑ": 2.0, "effective_density_of_valence_states_at_300_K_per_cm3": 6.9e+19, "valence_top_at": "Γ", "distance_to_the_next_valence_band_eV": 0.0}, "ground_state": {"method": "r²SCAN", "program": "dft", "energy_above_hull_meV_per_atom": 0, "magnetic_order": "none"}, "notes_on_the_results": {"notes": ["HSE06 puts the conduction bottom at Γ, so the electrons' masses may differ from these.", "The remaining notes are on the crystal's structure and ground state.", "The ground state's band edges weren't searched for again with spin–orbit coupling, so its gap with that may be too wide."], "on_the_method": {"known_error": "We have no test on bands as narrow as its electrons', whose masses depend strongly on the functional, and whose real carriers often hop as small polarons, while in our tests the holes' masses of nine semiconductors were 13% off HSE06's."}}, "run_times": {"this_property": ["r²SCAN single point with band energies, 5 runs (40 atoms, 20 k-points): from 16 s (bands at 44 k-points) to 69 s (bands at 320 k-points) on 16 vCPUs (AMD EPYC), summing to 4.5 min.", "r²SCAN single point with band energies (40 atoms, 20 k-points, bands at 1 k-point): 21 s on 4 vCPUs (AMD EPYC).", "BoltzTraP2, band interpolation and Boltzmann transport (40 atoms, 12 bands, 495 irreducible k-points): 5 s on 4 vCPUs (Intel Xeon).", "Together these used 73 vCPU-minutes."]}}